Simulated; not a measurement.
{"formula": "KNdPdO3", "space_group": "C2/m", "property": "infrared spectrum", "method": {"name": "r²SCAN, from the harmonic vibrations at Γ and the Born charges", "program": "our DFT code", "known_error": "In our tests of r²SCAN on 200 measured infrared and Raman lines of 41 crystals, half of the frequencies were within 1.6% and nine in ten within 7%, soft ones worst, but no intensity was compared with a measurement; none of those tests used our PAW files with 4f in the core."}, "notes": ["By symmetry, the optical modes are 12Ag + 6Bg, seen in Raman spectra alone; and 5Au + 10Bu, seen in infrared spectra alone.", "Only a few kinds of bond are examined in naming a mode's motion, so it may also stretch others.", "The lines are at their harmonic, transverse frequencies. Stability away from Γ wasn't calculated. Intensities are areas, averaged over directions and for a mole of the formula as it's written. A relative one has the largest as 100, and is null where symmetry forbids the line. Brackets give the direction of the field that is absorbed. Only the main shares of the kinetic energy are given.", "The remaining notes are on the crystal's structure and ground state.", "Nd is calculated as trivalent, with its 4f electrons held in the core, so their moment and levels are left out. Its PAW file is pslibrary's, regenerated with an added f projector that was set by agreement with VASP."], "caution": "Some of these results are doubtful; see the notes after them.", "structure": {"cell": {"a": 13.262, "b": 3.95, "c": 7.407, "beta": 105.07}, "sites": [["K", "4i", 0.1428, 0, 0.0648], ["Nd", "4i", 0.1495, 0, 0.5794], ["Pd", "4i", 0.4937, 0, 0.7268], ["O", "4i", 0.0063, 0, 0.3051], ["O", "4i", 0.3322, 0, 0.6346], ["O", "4i", 0.348, 0, 0.2188]], "relaxed_in": "r²SCAN", "starting_structure": "a measured one from the Crystallography Open Database"}, "values": {"infrared_active_lines": 15, "strongest_line_cm-1": 647, "its_intensity_km_per_mol": 1104, "total_intensity_km_per_mol": 3822, "highest_polar_longitudinal_frequency_cm-1": 725, "lines": [{"frequency_cm-1": 86, "symmetry": "Bg", "relative_intensity": null, "raman_active": true, "kinetic_energy": "Nd 62%, K 21%"}, {"frequency_cm-1": 97, "symmetry": "Ag", "relative_intensity": null, "raman_active": true, "kinetic_energy": "Nd 69%"}, {"frequency_cm-1": 97, "symmetry": "Au (∥ b)", "relative_intensity": 0, "raman_active": false, "kinetic_energy": "K 75%, Nd 25%"}, {"frequency_cm-1": 103, "symmetry": "Ag", "relative_intensity": null, "raman_active": true, "kinetic_energy": "Pd 70%"}, {"frequency_cm-1": 105, "symmetry": "Bg", "relative_intensity": null, "raman_active": true, "kinetic_energy": "K 77%"}, {"frequency_cm-1": 116, "symmetry": "Bg", "relative_intensity": null, "raman_active": true, "kinetic_energy": "Pd 58%, Nd 27%"}, {"frequency_cm-1": 128, "symmetry": "Bu (⊥ b)", "relative_intensity": 0, "raman_active": false, "kinetic_energy": "K 72%, Nd 24%"}, {"frequency_cm-1": 129, "symmetry": "Au (∥ b)", "relative_intensity": 21, "raman_active": false, "kinetic_energy": "Pd 44%, Nd 31%"}, {"frequency_cm-1": 132, "symmetry": "Ag", "relative_intensity": null, "raman_active": true, "kinetic_energy": "Pd 67%, K 24%"}, {"frequency_cm-1": 137, "symmetry": "Bu (⊥ b)", "relative_intensity": 8, "raman_active": false, "kinetic_energy": "Pd 54%, K 31%"}, {"frequency_cm-1": 149, "symmetry": "Ag", "relative_intensity": null, "raman_active": true, "kinetic_energy": "K 66%, Nd 18%"}, {"frequency_cm-1": 174, "symmetry": "Bu (⊥ b)", "relative_intensity": 9, "raman_active": false, "kinetic_energy": "K 56%, Nd 20%, Pd 18%"}, {"frequency_cm-1": 178, "symmetry": "Ag", "relative_intensity": null, "raman_active": true, "kinetic_energy": "K 70%, O 17%"}, {"frequency_cm-1": 182, "symmetry": "Bu (⊥ b)", "relative_intensity": 9, "raman_active": false, "kinetic_energy": "Pd 41%, Nd 34%, K 16%"}, {"frequency_cm-1": 192, "symmetry": "Ag", "relative_intensity": null, "raman_active": true, "kinetic_energy": "Nd 45%, O 38%, K 15%"}, {"frequency_cm-1": 221, "symmetry": "Ag", "relative_intensity": null, "raman_active": true, "kinetic_energy": "O 44%, Nd 42%"}, {"frequency_cm-1": 260, "symmetry": "Bu (⊥ b)", "relative_intensity": 12, "raman_active": false, "kinetic_energy": "O 91%"}, {"frequency_cm-1": 265, "symmetry": "Bg", "relative_intensity": null, "raman_active": true, "kinetic_energy": "O 99%"}, {"frequency_cm-1": 290, "symmetry": "Au (∥ b)", "relative_intensity": 12, "raman_active": false, "kinetic_energy": "O 93%"}, {"frequency_cm-1": 298, "symmetry": "Ag", "relative_intensity": null, "raman_active": true, "kinetic_energy": "O 95%"}, {"frequency_cm-1": 312, "symmetry": "Bu (⊥ b)", "relative_intensity": 20, "raman_active": false, "kinetic_energy": "O 95%"}, {"frequency_cm-1": 325, "symmetry": "Bu (⊥ b)", "relative_intensity": 18, "raman_active": false, "kinetic_energy": "O 92%"}, {"frequency_cm-1": 329, "symmetry": "Au (∥ b)", "relative_intensity": 19, "raman_active": false, "kinetic_energy": "O 95%"}, {"frequency_cm-1": 354, "symmetry": "Ag", "relative_intensity": null, "raman_active": true, "kinetic_energy": "O 97%"}, {"frequency_cm-1": 361, "symmetry": "Bg", "relative_intensity": null, "raman_active": true, "kinetic_energy": "O 94%"}, {"frequency_cm-1": 365, "symmetry": "Bu (⊥ b)", "relative_intensity": 16, "raman_active": false, "kinetic_energy": "O 89%"}, {"frequency_cm-1": 380, "symmetry": "Ag", "relative_intensity": null, "raman_active": true, "kinetic_energy": "O 96%"}, {"frequency_cm-1": 471, "symmetry": "Bu (⊥ b)", "relative_intensity": 91, "raman_active": false, "kinetic_energy": "O 87%", "motion": "stretches Pd–O"}, {"frequency_cm-1": 492, "symmetry": "Ag", "relative_intensity": null, "raman_active": true, "kinetic_energy": "O 88%", "motion": "stretches Pd–O"}, {"frequency_cm-1": 538, "symmetry": "Bu (⊥ b)", "relative_intensity": 13, "raman_active": false, "kinetic_energy": "O 100%", "motion": "stretches Pd–O"}, {"frequency_cm-1": 552, "symmetry": "Ag", "relative_intensity": null, "raman_active": true, "kinetic_energy": "O 100%", "motion": "stretches Pd–O"}, {"frequency_cm-1": 640, "symmetry": "Bg", "relative_intensity": null, "raman_active": true, "kinetic_energy": "O 86%", "motion": "stretches Pd–O"}, {"frequency_cm-1": 647, "symmetry": "Au (∥ b)", "relative_intensity": 100, "raman_active": false, "kinetic_energy": "O 86%", "motion": "stretches Pd–O"}]}, "ground_state": {"method": "r²SCAN", "program": "our DFT code", "energy_above_hull_meV_per_atom": 0, "magnetic_order_without_4f_moments": "none"}, "notes_on_the_results": {"notes": ["The second strongest line, at 471 cm⁻¹, is 91% as strong as the strongest, so a small error could make them change places.", "The Born charges, as means over directions and each element's atoms, are 1.27 for K, 3.91 for Nd, 1.47 for Pd and −2.21 for O. A line's dipole needn't follow from the mean Born charges, since their principal values run from 2.88 to 4.72 for Nd, from −0.51 to 2.71 for Pd and from −4.06 to −1.04 for O.", "The remaining notes are on the crystal's structure and ground state.", "In our tests on compounds of Rh, Ir, Pd, Pt or Au with oxygen or a halogen, so narrow a gap in r²SCAN was typically 45 to 65% narrower than HSE06's, which may itself be too wide."]}, "run_times": {"this_property": ["Our DFT code, r²SCAN DFPT Γ-point phonons, permittivity and Born charges with their ground state (12 atoms, 128 k-points, 400-point k-mesh for the field's response in a reduced basis, 720-point k-mesh for the sum of the electric susceptibility): 13 min on 16 vCPUs (AMD EPYC)."]}}